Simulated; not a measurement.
{"formula": "BaCaPt2Sn2", "space_group": "P-3m1", "property": "Bader charges", "method": {"name": "r²SCAN, with Bader's analysis of the density", "program": "our DFT code", "known_error": "In our tests on over 100 crystals, our DFT code's and VASP's mean charges of an element differed by 0.01 e in the median, and by about 0.3 e at most, in perchlorates, where our DFT code's match a calculation with all the electrons."}, "notes": ["A Bader charge is not an oxidation state: in a salt it's usually smaller, and in an alloy it also counts how the atoms share the space.", "Our own script averages the atoms' charges, and gives any maximum of the density on a bond between two like atoms of a non-metal or metalloid to those atoms.", "Electrons between the atoms, as in an electride, count as an atom's unless the density has a maximum there.", "The values leave out spin–orbit coupling."], "values": {"mean_charges_e": {"Ba": 1.34, "Ca": 1.36, "Pt": -1.44, "Sn": 0.09}, "mean_basin_volumes_Å3": {"Ba": 28.9, "Ca": 12.4, "Pt": 30.8, "Sn": 26.0}}, "structure": {"cell": {"a": 4.737, "c": 7.97}, "sites": [["Ba", "1a", 0, 0, 0], ["Ca", "1b", 0, 0, 0.5], ["Pt", "2d", "1/3", "2/3", 0.3153], ["Sn", "2d", "1/3", "2/3", 0.6911]], "relaxed_in": "r²SCAN", "starting_structure": "a calculated one from the Alexandria database"}, "ground_state": {"method": "r²SCAN", "program": "our DFT code", "energy_above_hull_meV_per_atom": 70, "magnetic_order": "none"}, "run_times": {"this_property": ["Our DFT code, r²SCAN single point with Bader charges (6 atoms, 648 k-points): 20 s on 4 vCPUs (AMD EPYC)."]}}